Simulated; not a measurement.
{"formula": "Zr2Pd4Au3", "space_group": "C2/m", "property": "relaxed structure and formation energy", "method": {"name": "r²SCAN", "program": "our DFT code", "known_error": "On alloys and other crystals with few anions or none in our tests, it missed measured formation enthalpies by 0.05 eV per atom and volumes by 1.5% on average. Its competing phases and elements may have used any of our builds. Put on one zero, their energies agreed within 0.13 meV per atom in nine of ten, but about one magnetic run in fifty ended in another state."}, "notes": ["A learned potential took the relaxation's first steps, and DFT finished it. No distortion of lower symmetry was looked for, except any that an order of spins or orbitals brings, so the crystal may be unstable against one.", "The values with spin–orbit coupling rest on a further run, with no atom moved. All the others leave it out. In our tests on six compounds, our DFT code and VASP differed by 0.01 eV per atom on average in the coupling's effect on the formation energy.", "The hull is built from a list of measured and predicted phases of these elements, in the same method. Most of those were relaxed by a learned potential and then loosely by DFT, which in a few left the potential's cell as it was.", "In our tests the cohesive energies of 22 transition metals missed by 0.4 eV per atom on average, and a compound carries its elements' errors in proportion.", "The states at the Fermi level are averaged over about 0.1 eV.", "A label such as Pd1 counts that element's sites, in the structure's order.", "The formation energy is relative to ω-Zr (lower in r²SCAN than its usual form), fcc Pd (ferromagnetic in r²SCAN, unlike the real metal; the moments lower that metal by about 10 meV per Pd atom) and fcc Au.", "Our list of phases has no other structure of this formula, so none was compared."], "values": {"formation_energy_eV_per_atom": -0.672, "energy_above_hull_meV_per_atom": 7, "cohesive_energy_eV_per_atom": 4.9, "band_gap_eV": 0.0, "states_at_fermi_level_per_eV_per_atom": 0.42, "unenhanced_sommerfeld_coefficient_mJ_per_K2_per_mol_of_atoms": 0.99, "density_g_per_cm3": 13.14, "volume_Å3_per_atom": 16.84, "magnetic_order": "none", "formation_energy_with_spin_orbit_eV_per_atom": -0.684, "band_gap_with_spin_orbit_eV": 0.0, "states_at_fermi_level_with_spin_orbit_per_eV_per_atom": 0.42, "dimensions_of_bonding": 3, "is_polar": false, "nearest_neighbours_Å": {"Pd–Au": 2.82, "Zr–Pd": 2.83, "Au–Au": 2.84}, "neighbours": {"Zr": "7 Pd at 2.83 to 2.90 Å and 5 Au (2 at 2.88, 2 at 2.90 and 1 at 2.92 Å) [cuboctahedron]", "Pd1": "6 Au (1 at 2.82, 3 at 2.88 and 2 at 2.92 Å), 3 Zr (2 at 2.83 and 1 at 2.87 Å) and 3 Pd (2 at 2.88 and 1 at 3.03 Å) [cuboctahedron]", "Pd2": "4 Au (2 at 2.84, 1 at 2.88 and 1 at 2.90 Å), 4 Zr (3 at 2.86 and 1 at 2.90 Å) and 4 Pd (2 at 2.86 and 2 at 2.88 Å) [cuboctahedron]", "Au1": "8 Pd (2 at 2.82, 4 at 2.84 and 2 at 2.88 Å) and 4 Zr at 2.90 Å [cuboctahedron]", "Au2": "3 Au (1 at 2.84 and 2 at 2.90 Å), 3 Zr (2 at 2.88 and 1 at 2.92 Å) and 6 Pd (3 at 2.88, 1 at 2.90 and 2 at 2.92 Å) [cuboctahedron]"}, "lowest_mixture_of_other_formulas": [{"formula": "ZrPd2Au2", "space_group": "C2/m", "share_of_atoms": 0.556, "formation_energy_eV_per_atom": -0.617, "structure_is_from": "Alexandria"}, {"formula": "ZrPd3", "space_group": "P6_3/mmc", "share_of_atoms": 0.222, "formation_energy_eV_per_atom": -0.847, "structure_is_from": "the Materials Project"}, {"formula": "ZrPdAu2", "space_group": "Pmmn", "share_of_atoms": 0.222, "formation_energy_eV_per_atom": -0.665, "structure_is_from": "OQMD"}], "energy_above_that_mixture_meV_per_atom": 7}, "structure": {"cell": {"a": 9.041, "b": 4.05, "c": 8.675, "beta": 107.36}, "sites": [["Zr", "4i", 0.3304, 0, 0.7773], ["Pd", "4i", 0.0019, 0, 0.3262], ["Pd", "4i", 0.3334, 0, 0.1076], ["Au", "2a", 0, 0, 0], ["Au", "4i", 0.3354, 0, 0.4421]], "relaxed_in": "r²SCAN", "before_relaxation": {"source": "a calculated one from the Alexandria database", "space_group": "C2/m", "cell": {"a": 9.124, "b": 4.083, "c": 8.751, "beta": 107.3}, "sites": [["Zr", "4i", 0.331, 0, 0.7777], ["Pd", "4i", 0.0017, 0, 0.3266], ["Pd", "4i", 0.3333, 0, 0.1077], ["Au", "2a", 0, 0, 0], ["Au", "4i", 0.335, 0, 0.4419]]}}, "notes_on_the_results": {"notes": ["No lower state came from starting with parallel or opposed spins."]}, "run_times": {"relaxation_and_ground_state": ["The learned potential PET-MAD, first guess at the structure, which DFT may not use (9 atoms): 14 s on 4 vCPUs (AMD EPYC).", "Our DFT code, r²SCAN single point, 3 runs (9 atoms): from 11 s to 14 s (both of those: 240 k-points, light settings) on 4 vCPUs (AMD EPYC), summing to 39 s.", "Our DFT code, r²SCAN single point, 9 runs: from 9 s (9 atoms, 240 k-points, spin-polarised, light settings) to 29 s (18 atoms, 120 k-points, spin-polarised, light settings) on 16 vCPUs (AMD EPYC), summing to 2.4 min.", "Our DFT code, r²SCAN relaxation (9 atoms, 240 k-points, 5 steps): 11 s on 16 vCPUs (AMD EPYC).", "Our DFT code, r²SCAN single point with band energies (9 atoms, 300 k-points, bands at 432 k-points): 26 s on 16 vCPUs (AMD EPYC).", "Our DFT code, r²SCAN single point with density of states (9 atoms, 144 k-points, 1,152-point k-mesh for the density of states): 16 s on 16 vCPUs (AMD EPYC).", "Our DFT code, r²SCAN+SOC single point with density of states (9 atoms, 144 k-points, 1,152-point k-mesh for the density of states): 50 s on 16 vCPUs (AMD EPYC).", "Together these used 70 vCPU-minutes."]}}